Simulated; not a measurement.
{"formula": "Fe5Al", "space_group": "Cmmm", "property": "magnetic moments under pressure", "method": {"name": "r²SCAN, from cells of slightly less and more volume with the shape and atoms relaxed, at 0 K", "program": "dft", "known_error": "In our tests of r²SCAN on three strongly magnetic metals, the net moment's fall with pressure was within 12% of the measured one in two of them, but three times too small in YFe₂, and in 29 crystals whose d ln m/d ln V was 1 or more, another meta-GGA found no magnetic order in half, and typically differed by a factor of two in the rest."}, "notes": ["The remaining notes are on the crystal's structure and ground state.", "r²SCAN puts the magnetic metals Cr, Fe and Co too low in energy beside many of their compounds, so one that has been made can seem unstable, most of all where that element is among its competing phases.", "r²SCAN can give a metal moments that are too large, or that the real one lacks, and can choose the wrong order."], "caution": "Some of these results are doubtful; see the notes after them.", "structure": {"cell": {"a": 3.038, "b": 11.874, "c": 4.013}, "sites": [["Fe", "2a", 0, 0, 0], ["Fe", "4i", 0, 0.3355, 0], ["Fe", "4j", 0, 0.1701, 0.5], ["Al", "2c", 0.5, 0, 0.5]], "relaxed_in": "r²SCAN", "starting_structure": "a calculated one from the Alexandria database"}, "values": {"log_moment_slope_with_log_volume": 0.79, "hydrostatic_bulk_modulus_GPa": 145}, "ground_state": {"method": "r²SCAN", "program": "dft", "energy_above_hull_meV_per_atom": 40, "magnetic_order": "ferromagnetic"}, "notes_on_the_results": {"notes": ["With 2% less and more volume (steps of 0.02 in ln V), and the shape and atoms relaxed, in the same magnetic order, the pressure changes by +3.07 and −2.73 GPa, which is a bulk modulus of 145 GPa. Each 1% of volume changes a by 0.63%, b by 0.20% and c by 0.18%.", "The integral of the spin density's size, which is 2.42 μB per atom, changes by −1.56% when squeezed and by +1.59% when stretched, so d ln m/d ln V is 0.79. The net moment changes by −0.201 and +0.211 μB per formula unit.", "Its elastic constants didn't settle whether the structure is mechanically stable, and these results are for it with its symmetry kept.", "The remaining notes are on the crystal's structure and ground state.", "The crystal lies 40 meV per atom above another structure of this formula, one built by analogy with a form of Fe₄GaAl, in space group C2/m."]}, "run_times": {"this_property": ["r²SCAN relaxation in a fixed cell, 6 runs (6 atoms, 1,296 k-points, spin-polarised): from 12 s (1 step) to 19 s (3 steps) on 16 vCPUs (AMD EPYC), summing to 95 s."]}}